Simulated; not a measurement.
{"formula": "Ba3Sn2", "space_group": "P4_32_12", "property": "point defect", "of": {"defect": "Sb on Sn's site"}, "method": {"name": "r²SCAN supercell at one k-point, searched from several starting structures in PBEsol, corrected for its size, and set against HSE06's band edges", "program": "VASP 6.6.1, with our DFT code for the band edges and the permittivity, and pydefect 0.10.1 for the correction"}, "notes": ["Charges from +1 to −1 were calculated, in a supercell of 80 atoms whose images lie 13.4 Å apart. There, at one mean-value k-point, away from Γ, VASP relaxed ten defect structures with PBEsol, and then, with r²SCAN, the best at each charge that the defect held. A relaxation stops, often at its first step in the second functional, once it is predicted to gain under 4 meV more in the first or 8 meV in the second, and that gain is counted. One that runs out of steps may have up to 50 meV left. The size correction (after Kumagai and Oba) uses a static permittivity of 27 to 28 by axis.", "Only the nearest neighbours are listed, so longer bonds may be left out."], "caution": "Some of these results are doubtful; see the notes after them.", "structure": {"cell": {"a": 6.68, "c": 18.021}, "sites": [["Ba", "4a", 0.1765, 0.1765, 0], ["Ba", "8b", 0.0834, 0.3411, 0.386], ["Sn", "8b", 0.0851, 0.1723, 0.7974]], "relaxed_in": "r²SCAN", "starting_structure": "a calculated one from the Materials Project"}, "values": {"host_band_gap_eV": 0.75, "stable_charges": [1, 0], "further_charges_may_be_stable": true, "transition_levels": [{"charges": "+1/0", "above_valence_band_eV": 0.73, "below_conduction_band_eV": 0.02, "kind": "shallow donor"}], "formation_energy_with_fermi_level_at_valence_band_top_eV": {"+1": 0.15, "0": 0.89}, "formation_energy_with_fermi_level_in_mid_gap_eV": 0.53, "growth_for_these_energies": {"favours_the_defect": "most", "chemical_potentials_from_elements_at_0_K_eV": {"Sb": -2.31, "Sn": -1.06}, "in_equilibrium_with": ["solid Ba₃Sb₂ from our own calculations"]}}, "ground_state": {"method": "r²SCAN", "program": "our DFT code", "energy_above_hull_meV_per_atom": 0, "magnetic_order": "none"}, "notes_on_the_results": {"notes": ["Aligned by the mean electrostatic potential, HSE06's valence-band top lies 0.14 eV below r²SCAN's, and its conduction-band bottom 0.01 eV below r²SCAN's, whose gap is 0.62 eV with the supercell's settings. These values leave out spin–orbit coupling, which narrows the ground state's gap by 0.03 eV. Unless it is said below, a deep level stays put while those edges move, so its depth changes by that edge's shift.", "The level (+1/0) is shallow: no deeper state of its electron was found by a search that began in PBEsol, and a hydrogen-like model with a calculated band mass of 1 free-electron masses binds it by roughly 0.018 eV.", "At a charge of +1, it has 1 Sn at 2.98 Å and 2 Ba at 3.57 Å, where Sn had 1 Sn at 2.97 Å and 2 Ba at 3.55 Å.", "At a charge of −1 the extra electrons spread widely from each of the search's usual starting structures that settled in PBEsol, whose conduction band lies too low. So four distorted starting structures were relaxed again at a k-point where that band lies 0.22 eV higher. None gave a settled structure with those electrons localised in the gap. A DX centre isn't ruled out.", "The remaining notes are on the crystal's structure and ground state.", "At its size, the gap in r²SCAN is typically 20 to 40% too narrow, by our tests, and can be under half the real one."], "on_the_method": {"known_error": "Twenty donors' levels were 0.15 eV from measured ones on average, but the seven deeper than 0.1 eV were 0.4 off and the worst 1.4; formation energies were 0.5 eV off for Schottky and Frenkel pairs, nearly all in halides, and a like calculation of neutral oxygen vacancies was 0.8 eV off."}}, "run_times": {"this_property": ["Our DFT code, r²SCAN single point (20 atoms, 16 k-points): 16 s on 4 vCPUs (Intel Xeon 6975P-C).", "Our DFT code, r²SCAN single point (20 atoms, 50 k-points): 36 s on 4 vCPUs (Intel Xeon 6975P-C).", "Our DFT code, HSE06 single point with band energies (20 atoms, 16 k-points, bands at 4 k-points): 4.9 min on 32 vCPUs (AMD EPYC).", "Our DFT code, r²SCAN single point with band energies (20 atoms, 36 k-points, bands at 4 k-points): 48 s on 4 vCPUs (Intel Xeon 6975P-C).", "Our DFT code, r²SCAN DFPT Γ-point phonons, permittivity and Born charges with their ground state (20 atoms, 50 k-points, further k-points of its own for the field's response): 5.9 min on 16 vCPUs (AMD EPYC).", "pydefect, finite-size charge corrections, 9 runs: 2 s each on 4 vCPUs (Intel Xeon), summing to 18 s.", "Its runs, timed or not, include those on the perfect crystal, and any on an element, but not those behind its hull of competing phases."]}}